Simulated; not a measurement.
{"formula": "Mg6ZnFeO8", "space_group": "Cmmm", "property": "Bader charges", "method": {"name": "r²SCAN+U (U = 2.5 eV on Fe), with Bader's analysis of the density", "program": "our DFT code", "known_error": "In our tests on over 100 crystals, our DFT code's and VASP's mean charges of an element differed by 0.01 e in the median, and by about 0.3 e at most, in perchlorates, where our DFT code's match a calculation with all the electrons."}, "notes": ["Sites are numbered by element in the order of the structure's list, and are given only where an element's atoms differ by 0.05 e or more.", "A Bader charge is not an oxidation state: in a salt it's usually smaller, and in an alloy it also counts how the atoms share the space.", "Our own script averages the atoms' charges, and gives any maximum of the density on a bond between two like atoms of a non-metal or metalloid to those atoms.", "The remaining notes are on the crystal's structure and ground state.", "In our tests on oxides, the gap in r²SCAN with a U missed measured ones by 0.5 eV on average, and was about as often too wide as too narrow.", "r²SCAN+U can choose the wrong magnetic order, or give one to a crystal that really has none.", "With a U, an order of the d orbitals can distort a crystal far more than it really does."], "caution": "The crystal's structure or ground state is in some doubt; see the notes after the results.", "values": {"mean_charges_e": {"Mg": 1.75, "Zn": 1.3, "Fe": 1.39, "O": -1.65}, "charges_of_unlike_sites_e": {"O1": -1.6, "O2": -1.63, "O3": -1.74, "O4": -1.62}, "mean_basin_volumes_Å3": {"Mg": 4.5, "Zn": 8.3, "Fe": 8.9, "O": 13.4}}, "structure": {"cell": {"a": 5.967, "b": 5.992, "c": 8.492}, "sites": [["Mg", "2a", 0, 0, 0], ["Mg", "2d", 0, 0, 0.5], ["Mg", "8m", 0.25, 0.25, 0.2483], ["Zn", "2b", 0.5, 0, 0], ["Fe", "2c", 0.5, 0, 0.5], ["O", "4e", 0.25, 0.25, 0], ["O", "4f", 0.25, 0.25, 0.5], ["O", "4k", 0, 0, 0.2505], ["O", "4l", 0, 0.5, 0.2463]], "relaxed_in": "r²SCAN+U (U = 2.5 eV on Fe)", "starting_structure": "a calculated one from the Materials Project"}, "ground_state": {"method": "r²SCAN+U", "program": "our DFT code", "energy_above_hull_meV_per_atom": 20, "magnetic_order": "antiferromagnetic"}, "notes_on_the_results": {"notes": ["The remaining notes are on the crystal's structure and ground state.", "The crystal's structure is within 0.1 Å of space group P4/mmm.", "The crystal's relaxation began in space group P4/mmm with 16 atoms in the primitive cell, and didn't keep that symmetry.", "The lowest calculated mixture of competing phases rests on the fitted energy of Fe, with which that metal's compounds are usually off by 0.1 eV for each of its atoms, and seldom by over 0.3. Alloys and other metal-rich compounds of Fe are left out in r²SCAN+U, and one of them might lower the mixture."]}, "run_times": {"this_property": ["Our DFT code, r²SCAN+U single point with Bader charges (32 atoms, 150 k-points, spin-polarised): 43 s on 16 vCPUs (AMD EPYC)."]}}